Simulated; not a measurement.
{"formula": "LiBeAs", "space_group": "P4/nmm", "property": "lattice thermal conductivity", "of": {"temperature_K": 300}, "method": {"name": "the phonons' Boltzmann equation with three-phonon, four-phonon and isotope scattering, and wave-like tunnelling between branches, on forces from r²SCAN", "program": "The DFT code, phono3py 4.13 and FourPhonon 1.3, with our own scripts for the force constants", "known_error": "In our test of r²SCAN near 300 K on 44 crystals that are bonded in three dimensions, it lay typically 13% above single crystals' measured values and 50% above polycrystals', and one in ten was off by a factor of 2."}, "notes": ["The conductivity is a mean over directions, for the perfect lattice as it is at 0 K, whether or not that survives to this temperature.", "The force constants were fitted to the forces in 108 randomly displaced supercells, with Born charges found by perturbation theory with r²SCAN.", "The strongest bonds set the cubic forces' share, which says little of a loosely held atom.", "The carriers' medians are weighted by the heat that each mode carries, and that of the free path needn't be the product of the other two. These medians follow whichever modes still carry the heat, so more scattering can raise them.", "The carriers' speed along a direction is only its part that way, and the figures that name no direction are of the mean.", "Branches are counted from the lowest at each wavevector.", "The phonons' mesh has 2,025 wavevectors, and a listed mode's share of the heat is that of all its equivalent wavevectors together. The modes nearest Γ also stand for the longer waves that the mesh misses, so their shares, and those of the lowest frequencies, depend on the mesh.", "Tunnelling between branches is in the conductivity, and is left out of the shares of the heat and of the medians.", "Wavevectors q are in the reciprocal axes of the conventional cell.", "The remaining notes are on the crystal's structure and ground state.", "The gap in r²SCAN is typically 20 to 30% too narrow, by our tests."], "caution": "The crystal's structure or ground state is in some doubt; see the notes after the results.", "structure": {"origin_choice": 2, "cell": {"a": 3.738, "c": 6.193}, "sites": [["Li", "2c", 0.25, 0.25, 0.3494], ["Be", "2a", 0.75, 0.25, 0], ["As", "2c", 0.25, 0.25, 0.7776]], "relaxed_in": "r²SCAN", "starting_structure": "a measured one from the Crystallography Open Database"}, "values": {"conductivity_W_per_m_K": 8.2, "conductivity_by_axis_W_per_m_K": {"a": 10, "b": 10, "c": 4.6}, "isotopically_pure_conductivity_W_per_m_K": 8.2, "conductivity_in_100_nm_grains_W_per_m_K": 5.8, "conductivity_by_axis_within_one_100_nm_grain_W_per_m_K": {"a": 7.5, "b": 7.5, "c": 2.5}, "frequency_below_which_heat_is_carried_in_100_nm_grains_cm-1": {"50%": 110, "90%": 178}, "percent_of_heat_by_the_lowest_three_branches_in_100_nm_grains": 70, "lattice_thermal_diffusivity_mm2_per_s": 3.3, "isochoric_heat_capacity_MJ_per_m3_K": 2.44, "heat_carriers": {"median_free_path_nm": 18, "median_speed_km_per_s": 3.2, "median_lifetime_ps": 5.9, "percent_of_heat_capacity_that_carries_half_the_heat": 2.6}, "heat_carriers_along_the_best_direction": {"median_speed_km_per_s": 2.6, "median_lifetime_ps": 5.4, "percent_of_heat_capacity_that_carries_half_the_heat": 1.9}, "heat_carriers_along_the_worst_direction": {"median_speed_km_per_s": 2.6, "median_lifetime_ps": 20, "percent_of_heat_capacity_that_carries_half_the_heat": 0.15}, "frequency_below_which_heat_is_carried_cm-1": {"50%": 88, "90%": 162}, "percent_of_heat_by_frequency_cm-1": {"0 to 50": 30, "50 to 100": 26, "100 to 150": 32, "150 to 200": 7, "200 to 250": 0, "250 to 300": 0, "over 300": 5}, "percent_of_heat_by_branch": {"1": 18, "2": 29, "3": 29, "4": 10, "5": 7, "6": 1, "7 to 18": 6}, "modes_that_carry_the_most_heat": [{"branch": 3, "at": "q = (1/15, 0, 0)", "equivalent_wavevectors": 4, "frequency_cm-1": 39, "speed_km_per_s": 6.4, "lifetime_ps": 55, "percent_of_heat": 4.9}, {"branch": 2, "at": "q = (1/15, 0, 1/9)", "equivalent_wavevectors": 8, "frequency_cm-1": 32, "speed_km_per_s": 3.7, "lifetime_ps": 69, "percent_of_heat": 3.5}, {"branch": 3, "at": "q = (0, 0, 1/9)", "equivalent_wavevectors": 2, "frequency_cm-1": 32, "speed_km_per_s": 5.2, "lifetime_ps": 110, "percent_of_heat": 3.3}, {"branch": 3, "at": "q = (1/15, 0, 1/9)", "equivalent_wavevectors": 8, "frequency_cm-1": 47, "speed_km_per_s": 5.6, "lifetime_ps": 24, "percent_of_heat": 2.8}, {"branch": 2, "at": "q = (1/15, 1/15, 1/9)", "equivalent_wavevectors": 8, "frequency_cm-1": 42, "speed_km_per_s": 4.0, "lifetime_ps": 40, "percent_of_heat": 2.2}, {"branch": 2, "at": "q = (1/15, 0, 0)", "equivalent_wavevectors": 4, "frequency_cm-1": 19, "speed_km_per_s": 3.3, "lifetime_ps": 75, "percent_of_heat": 1.8}, {"branch": 2, "at": "q = (1/15, 1/15, 0)", "equivalent_wavevectors": 4, "frequency_cm-1": 36, "speed_km_per_s": 4.2, "lifetime_ps": 40, "percent_of_heat": 1.3}, {"branch": 1, "at": "q = (1/15, 1/15, 1/9)", "equivalent_wavevectors": 8, "frequency_cm-1": 35, "speed_km_per_s": 3.2, "lifetime_ps": 33, "percent_of_heat": 1.1}], "heat_capacity_weighted_anharmonic_linewidth_percent_of_frequency": 2.8, "that_linewidth_without_four_phonon_scattering_percent": 1.5, "cubic_forces_at_classical_thermal_displacements_percent_of_harmonic": 20, "four_phonon_percent_of_heat_carrying_phonons_scattering": 10, "tunnelling_percent_of_conductivity": 2}, "ground_state": {"method": "r²SCAN", "program": "dft", "energy_above_hull_meV_per_atom": 0, "magnetic_order": "none"}, "notes_on_the_results": {"notes": ["The conductivity would be 12% higher without four-phonon scattering, and unchanged in the relaxation-time approximation.", "Our own correction for the longest sound waves, which phono3py's mesh samples poorly, gives 9% of the conductivity.", "The grains' walls are taken to scatter every phonon. The conductivity in grains includes 0.18 W/(m K) of tunnelling, which was calculated again with the walls' scattering added to the modes' widths. The values by axis within one grain include tunnelling.", "By the fitted force constants, the lowest optical mode at Γ is 123 cm⁻¹, moving the atoms mostly perpendicular to c, with 90% of its kinetic energy on As; and the lowest mode of the waves that double the cell, at Z, is 60 cm⁻¹, moving the atoms mostly perpendicular to c, with 86% of its kinetic energy on As and 11% on Be. A mode can be low because its atoms are heavy, so these shares needn't show which atom is held most loosely.", "A separate calculation of its harmonic spectrum, by frozen waves, found no imaginary mode at its own wavevectors.", "The remaining notes are on the crystal's structure and ground state.", "Learned potentials relaxed some other structures of this formula and put them higher, and DFT didn't calculate them, so one may still be lower."]}, "run_times": {"this_property": ["Drawing of randomly displaced supercells: 1 s on 4 vCPUs (AMD EPYC).", "r²SCAN single point, 108 runs: from 8 s (18 atoms, 18 k-points) to 26 s (30 atoms, 20 k-points) on 4 vCPUs (AMD EPYC), summing to 27 min.", "r²SCAN single point, 4 runs (30 atoms): from 8 s (25 k-points) to 13 s (48 k-points) on 16 vCPUs (AMD EPYC), summing to 44 s.", "r²SCAN DFPT permittivity and Born charges with their ground state (6 atoms, 150 k-points, 600-point k-mesh for the density and further k-points of its own for the field's response): 16 s on 4 vCPUs (AMD EPYC 9R45).", "phono3py and FourPhonon, phonon Boltzmann transport with three-phonon scattering and randomly sampled four-phonon processes, after a fit of force constants to given forces (6 atoms, 2,025 three-phonon q-points): 3.6 min on 16 vCPUs (AMD EPYC).", "Together these used 2.9 vCPU-hours."]}}